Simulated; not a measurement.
{"formula": "Mg2Pt", "space_group": "Pnma", "property": "plasma frequency and Fermi velocity", "method": {"name": "r²SCAN", "program": "The DFT code and BoltzTraP2 26.3.1", "known_error": "In our tests on 28 metals, its plasma frequencies missed the measured ones by 13% in the median and were mostly too high, most of all in the magnets Fe and FeSn, at 1.7 and 2.6 times the measured."}, "notes": ["BoltzTraP2 interpolated the bands from 1080 irreducible k-points. The sums over the Fermi surface are at 300 K, without spin–orbit coupling. The plasma frequency is Drude's, unscreened. All electrons are taken to have one mean free path λ, which isn't calculated. Correlations that make electrons heavier are left out."], "caution": "The crystal's structure or ground state is in some doubt; see the notes after the results.", "values": {"plasma_frequency_eV": 6.05, "rms_fermi_velocity_1e5_m_per_s": 9.25, "resistivity_times_mean_free_path_1e-16_ohm_m2": 13.0, "lowest_plasma_frequency_eV": 5.75, "highest_plasma_frequency_eV": 6.39, "resistivity_times_mean_free_path_along_best_axis_1e-16_ohm_m2": 12.0, "resistivity_times_mean_free_path_along_worst_axis_1e-16_ohm_m2": 14.4}, "structure": {"cell": {"a": 6.546, "b": 4.072, "c": 8.134}, "sites": [["Mg", "4c", 0.0357, 0.25, 0.1712], ["Mg", "4c", 0.1487, 0.25, 0.5569], ["Pt", "4c", 0.2504, 0.25, 0.8674]], "relaxed_in": "r²SCAN", "starting_structure": "a calculated one from the Open Quantum Materials Database"}, "ground_state": {"method": "r²SCAN", "program": "dft", "energy_above_hull_meV_per_atom": 26, "magnetic_order": "none"}, "notes_on_the_results": {"notes": ["The plasma frequency is 6.39 eV along c, 6.01 along b and 5.75 along a, with a root mean square of 6.05. On their own k-mesh, these sums have 0.30 states per eV and atom at the Fermi level.", "The resistivity times λ is 12.0 × 10⁻¹⁶ Ω m² along c, 12.9 along b and 14.4 along a, with a harmonic mean of 13.0.", "The remaining notes are on the crystal's structure and ground state.", "The crystal lies 26 meV per atom above another structure of this formula, one from the Materials Project in space group I4/mcm."]}, "run_times": {"this_property": ["r²SCAN single point with band energies, 7 runs (12 atoms, 200 k-points): from 9 s (bands at 168 k-points) to 25 s (bands at 320 k-points) on 16 vCPUs, summing to 1.9 min.", "BoltzTraP2, band interpolation and Boltzmann transport, 4 runs (12 atoms, 6 bands): from 10 s (430 irreducible k-points) to 16 s (1,080 irreducible k-points) on 4 vCPUs (AMD EPYC), summing to 58 s.", "Together these used 35 vCPU-minutes."]}}